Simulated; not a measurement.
{"formula": "AgIn5S8", "space_group": "F-43m", "property": "point defect", "of": {"defect": "Ag on In's site", "site": ["In", "4c", 0.25, 0.25, 0.25]}, "method": {"name": "HSE06 supercell at one k-point, with the atoms held where r²SCAN left them after a search in PBEsol, and corrected for its size", "program": "VASP 6.6.1, with our DFT code for the band gap and the permittivities, and pydefect 0.10.1 for the correction"}, "notes": ["VASP then ran HSE06 on four of the defect's structures and on the perfect cell, with the atoms held. Those are the states that were stable in r²SCAN or might become so, with any other spin that lay lowest in PBEsol but that neither of the two could hold, and the hybrid hasn't tested any other charge. The valence-band top is the perfect cell's highest level, moved by r²SCAN's step from its k-point to the true top, and the gap of 0.9 eV is HSE06's by our DFT code.", "Where Ag has a partly filled d or f shell, its levels are less sure, since its structures and spins come from semilocal functionals, and a hybrid too can misplace such a shell.", "Only the nearest neighbours are listed, so longer bonds may be left out.", "The remaining notes are on the crystal's structure and ground state.", "r²SCAN puts Cu's and Ag's filled d levels too high, so such a compound's gap is typically 0.6 to 1.1 eV too narrow, and can close."], "caution": "Some of these results are doubtful; see the notes after them.", "structure": {"cell": {"a": 10.882}, "sites": [["Ag", "4a", 0, 0, 0], ["In", "4c", 0.25, 0.25, 0.25], ["In", "16e", 0.6309, 0.6309, 0.6309], ["S", "16e", 0.3839, 0.3839, 0.3839], ["S", "16e", 0.8676, 0.8676, 0.8676]], "relaxed_in": "r²SCAN", "starting_structure": "a calculated one from the Materials Project"}, "values": {"host_band_gap_eV": 0.95, "stable_charges": null, "transition_levels": [{"charges": "0/-2", "above_valence_band_eV": null, "below_conduction_band_eV": null}]}, "ground_state": {"method": "r²SCAN", "program": "our DFT code", "energy_above_hull_meV_per_atom": 0, "magnetic_order": "none"}, "notes_on_the_results": {"notes": ["Charges from +2 to −4 were calculated, in a supercell of 56 atoms whose images lie 10.9 Å apart. There, at one mean-value k-point, away from Γ, VASP relaxed 24 defect structures with PBEsol, and then, with r²SCAN, the best at each charge that the defect held. A relaxation stops, often at its first step in the second functional, once it is predicted to gain under 4 meV more in the first or 8 meV in the second, and that gain is counted. One that runs out of steps may have up to 50 meV left. The size correction (after Kumagai and Oba) uses a static permittivity of 12.8, from our DFT code's perturbation theory with r²SCAN. That functional gives this crystal a direct gap of only 0.51 eV, so the permittivity is a rough one, from a coarse k-mesh that avoids the points of high symmetry. Of two sites it is on the one that is lowest at a charge of −2, by 1.61 eV in PBEsol. Its other charges were started only there, and on another site its levels may differ.", "A carrier is widely spread in the hybrid. In so small a cell its exchange with itself and the size correction then make its level too deep, so that isn't settled.", "A charge of +1 isn't counted, since its last carriers are probably the band's own, which only so small a cell holds near the defect.", "As the Fermi level rises through the gap, the defect's charge seems to go from +1 to 0, then −2. (+1/0) isn't settled, and came out 0.10 eV above the valence-band top and 0.85 eV below the conduction-band bottom. (0/−2) isn't settled: at a charge of −1, no state was found that holds its hole, but with a calculated band mass of 1.2 free-electron masses that would be bound too tightly for a hydrogen-like model. Whatever that state's energy, the charges 0 and −2 cross 0.47 eV above the valence-band top and 0.48 eV below the conduction-band bottom. The charge of 0 may not be stable at all, since the state at a charge of −1 may lie lower.", "Counting from the valence-band top, the study from r²SCAN's energies, in the same gap, has (0/−2) unsettled at 0.38 eV.", "At a charge of −2, it has 4 S at 2.56 to 2.62 Å, where In had 4 S at 2.52 Å. At a charge of 0, it has 4 S at 2.50 to 2.59 Å, where In had 4 S at 2.52 Å, and 2 S atoms have moved 0.8 to 0.9 Å off their sites, and two S have formed a bond of 2.14 Å. At a charge of +1, with one unpaired electron and 49% of the atoms' spin on one Ag and two S, it has 4 S at 2.48 to 2.57 Å, where In had 4 S at 2.52 Å, and one S atom has moved 1.1 Å towards the defect's site, and two S have formed a bond of 2.10 Å.", "At a charge of +1 a carrier has a wide orbital, which in so small a cell gains up to 0.10 eV too much by exchange with itself, so it may be bound that much less.", "The remaining notes are on the crystal's structure and ground state.", "Learned potentials relaxed some other structures of this formula and put them higher, and DFT didn't calculate them, so one may still be lower."], "on_the_method": {"known_error": "This sort of defect wasn't checked systematically, but donors' levels deeper than 0.1 eV were 0.3 eV from measured ones on average, and anion vacancies' 0.5 eV."}}, "run_times": {"this_property": ["Our DFT code, r²SCAN single point (14 atoms, 3×3×3 k-mesh): 5 s on 4 vCPUs (AMD EPYC 9R45).", "Our DFT code, HSE06 single point with band energies (14 atoms, 4×4×4 k-mesh, bands at 1 k-point): 77 s on 16 vCPUs (Intel Xeon).", "Our DFT code, HSE06 single point (14 atoms, 4×4×4 k-mesh): 43 s on 16 vCPUs (Intel Xeon).", "Our DFT code, r²SCAN single point with band energies (14 atoms, 4×4×4 k-mesh, bands at 4 k-points): 20 s on 4 vCPUs (Intel Xeon).", "Our DFT code, r²SCAN DFPT permittivity and Born charges with their ground state (14 atoms, 3×3×3 k-mesh): 5.4 min on 4 vCPUs (Intel Xeon).", "Our DFT code, r²SCAN DFPT Γ-point phonons with their ground state (14 atoms, 3×3×3 k-mesh): 10 min on 16 vCPUs (Intel Xeon).", "pydefect, finite-size charge corrections, 28 runs: 2 to 3 s each on 4 vCPUs (Intel Xeon), summing to 57 s.", "Its runs, timed or not, include those on the perfect crystal, and the semilocal search for the defect's structures."]}}